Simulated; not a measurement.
{"property": "binding of a point defect to a dislocation", "host": "BP", "host_structure": "zinc-blende", "dislocation": "30° Shockley partial", "burgers_vector": "1/6⟨112⟩, 1.85 Å long", "line": "⟨110⟩", "glide_plane": "{111}", "core": "P core", "form": "glide set, with its core atoms paired along the line", "defect": "As in place of B", "series": ["Substitutes for B, and its vacancy, at the 30° Shockley partial (P core) in BP, by defect", "As in place of B at the dislocations of BP, by dislocation"], "definition": "The defect's energy in the perfect crystal less that at its best place found at the core, each over the same cell without it, so that a positive value means attraction. The defect is defined by the atoms added and removed, and may take any shape. The main value has the Fermi level at the middle of each method's own gap, and on each side the charge that HSE06 makes stable there, among those found. The cores' own bands keep their filling. The guest has left its site and is bonded to B, as when it changes places with a neighbour, but only in the perfect crystal. No start had the guest and that neighbour far apart, which may be lower still.", "cell": "A periodic cell of 576 atoms, 12.8 Å long along the line, has two straight dislocations of opposite sign, joined by a ribbon of intrinsic stacking fault. Each lies 15 Å from the nearest other, and the cell was strained to cancel its mean stress, except along the line. The two cores are chemically unlike, and can carry opposite charges, which shifts each one's electrostatic potential. One dislocation takes the defect.", "method": "Plane-wave PAW DFT in our DFT code, at 0 K, with no vibrations or spin–orbit coupling. Every run has a cutoff of 330 eV (the middle of its fade, and below the program's default for many elements) and Gaussian smearing of 0.01 eV. r²SCAN relaxed the structures, at its own lattice. The values in HSE06 and a dielectric-dependent r²SCAN hybrid (11.4% exact exchange, which is 1/ε∞ in r²SCAN) are single points on those. Each supercell's energy follows our DFT code's search for lower electronic states, magnetic ones included. The reference is a perfect supercell of 576 atoms with the same length along the line. Forces are under 0.02 eV/Å, at the k-point (¼, ¼, ¼). Charged cells have Kumagai and Oba's correction, with r²SCAN's static permittivity (a mean of 8.8), and the two cells are aligned by the potential at the atoms farthest from the cores. A charge counts only where our own test finds its carriers bound to the defect, and not spread through the cell or along a core. A carrier that only a hybrid's own relaxation would trap is missed.", "search": "At the core the learned potential PET-MAD made 68 relaxations, from unlike sites and from random leaps. At each charge of the main search another learned potential relaxed 47 starts. DFT relaxed 40 structures: the lowest of those and some sites picked for their strain or bonding, and at other charges its own lowest and some with a bond opened, and some in which the guest had changed places with a neighbour, on selected bonds only. The perfect crystal was searched likewise, with 10 in DFT, some from such a change of places.", "known_errors": "This kind of calculation missed its small check against measurements. In Si, r²SCAN binds neutral O 44% and neutral B 90% more strongly than measured, and neutral Au 53% more weakly, though measurements average over sites. A weaker check of sites, mostly against images of nitride alloys, passed with 9 of 10: in eight cases in GaN, AlN and diamond (four from one experiment) r²SCAN puts the solute on the observed side of the core, as its size alone would, and in GaN it picks the dislocation that gathers more Al, but not the one that gathers more Mg. Binding energies in other hosts, and the charge levels, are unchecked. In 15 repeats, a cell with 1.8 times the atoms changed r²SCAN's binding by 0.025 eV (3%) on average, and by up to 0.08 eV (20%) for a charged dopant in GaAs. In 5, a longer line changed it by 0.016 eV (1%) on average. In 29 random cases, two searches from different seeds, one twice as wide and neither with exchanges of atoms, gave main values within 0.05 eV in 25. For a vacancy and an interstitial in SiC they differed by 0.6 and 0.7 eV (19 and 66%). In 6 cases the energy at some charge differed by over 0.1 eV, so the other charges and the levels are less sure. On 67 bindings in 14 semiconductors, r²SCAN in VASP differed by 0.024 eV (2%) on average, and at most by 0.18 eV (43%), for Cu in InP. That leaves out five in which VASP ended in another spin state, and those in which it gave no value. In 58 tests of r²SCAN, PBEsol and RPBE on small cells, these settings gave forces within 0.5% of those at 600 eV with the default cores.", "charge": {"at_the_core": 0, "in_the_perfect_crystal": 2}, "binding_energy_eV": {"r²SCAN": 1.27, "HSE06": 1.09, "dielectric-dependent r²SCAN hybrid": 1.17}, "by_charge": {"+2": {"r²SCAN at the core": "4 P at 2.20–2.34 Å, 0.0 μB, and metastable, as freeing carriers to a band gains 0.09 eV", "r²SCAN in the perfect crystal": "3 B + 1 P at 2.03–2.24 Å, 0.0 μB"}, "+1": {"r²SCAN at the core": "4 P at 2.22–2.39 Å, 1.0 μB", "r²SCAN in the perfect crystal": "4 P at 2.26–2.27 Å, 1.0 μB", "binding_eV": {"r²SCAN": 1.0, "HSE06": 1.04}}, "0": {"r²SCAN at the core": "4 P at 2.24–2.38 Å, 0.0 μB", "r²SCAN in the perfect crystal": "4 P at 2.28–2.29 Å, 0.0 μB", "binding_eV": {"r²SCAN": 1.61, "HSE06": 1.78}}, "−1": {"r²SCAN at the core": "5 P at 2.27–2.76 Å, 1.0 μB, but not stable while the clean core is neutral, so the core itself may hold these carriers", "r²SCAN in the perfect crystal": "leaves electrons in a band"}, "−2": {"r²SCAN at the core": "4 P at 2.25–2.41 Å, 0.0 μB, but not stable while the clean core is neutral, so the core itself may hold these carriers", "r²SCAN in the perfect crystal": "leaves electrons in a band"}}, "charge_levels": {"about": "Transitions between the charges that count, in eV above the perfect crystal's valence edge, so with no shallow, hydrogen-like ones. HSE06 has only the charges that r²SCAN makes stable, or nearly so, in or near its gap, at the core or in the crystal. The core's are given only within the window in which the clean core stays neutral, as judged by the clean array's bands and by opening a bond to trap two carriers.", "r²SCAN": {"crystal's_gap": 1.42, "in_the_perfect_crystal": {"+2/+1": 0.7, "+1/0": 1.05}, "window": [1.15], "binding_eV_with_the_Fermi_level_at_the_window's_ends": [1.61]}, "HSE06": {"crystal's_gap": 1.96, "in_the_perfect_crystal": {"+2/+1": 1.14, "+1/0": 1.52}, "window": [0.16, 1.68], "at_the_core": {"+2/+1": 0.25, "+1/0": 0.78}, "binding_eV_with_the_Fermi_level_at_the_window's_ends": [1.8]}}, "by_place": {"about": "r²SCAN's binding at each unlike place that it relaxed, with the charge 0 there and in the perfect crystal. Where the guest has left its site, x and y are its own, and the volume is that site's.", "columns": ["x from the core's middle (Å)", "y", "the clean site's volume (% over the crystal's)", "nearest atoms", "binding (eV)"], "rows": [[0.3, 2.4, 7.0, "4 P at 2.24–2.38 Å", 1.61], [0.4, 4.6, 7.0, "3 B + 1 P at 2.00–2.34 Å", 1.58], [1.4, 1.8, 7.0, "3 B + 1 P at 2.05–2.24 Å", 1.56], [0.3, 2.4, 5.9, "4 P at 2.24–2.39 Å", 1.56], [1.4, 1.8, 5.9, "3 B + 1 P at 2.06–2.24 Å", 1.55], [-1.4, -0.2, 7.5, "4 P at 2.27–2.40 Å", 1.44], [1.3, -0.2, 7.2, "4 P at 2.25–2.42 Å", 1.42], [-1.8, 1.9, 7.0, "3 B + 1 P at 1.97–2.35 Å", 1.33], [-1.4, -0.2, -0.1, "4 P at 2.20–2.42 Å", 1.29], [1.7, 1.8, 5.9, "3 B + 1 P at 1.98–2.37 Å", 1.2], [2.8, -0.7, 7.2, "3 B + 1 P at 1.96–2.25 Å", 1.13], [-0.3, -0.9, 7.2, "2 B + 2 P at 1.95–2.30 Å", 1.09], [3.2, 2.6, 2.7, "4 P at 2.25–2.37 Å", 0.89], [0.4, 2.4, 5.9, "4 P at 2.21–2.37 Å", 0.84], [-6.6, -7.9, 0.0, "4 P at 2.27–2.30 Å", 0.02, "between the dislocations"], [0.8, -5.5, -3.3, "4 P at 2.21–2.30 Å", -0.39]]}, "structures_in_r²SCAN": {"about": "Of the main states. Atoms are given in Å from the guest, with z along the line, and at the core y normal to {111}. The crystal's nearest neighbours are 1.96 Å apart. A Löwdin charge depends on its basis, and suits only a comparison of the two places.", "clean_core": {"period_ang": 6.42, "in_6.42_ang_of_line": {"rings_of_3_4_5_or_7_atoms": {"5": 3}, "atoms_without_their_four_usual_neighbours": {"P bonded to 3 B and 1 P": 2}}, "shortest_and_longest_bonds_ang": {"B–P": [1.9, 2.08], "P–P": [2.35, 2.35]}, "least_and_greatest_bond_angle_deg": [92, 123]}, "at_the_core": {"ang_from_the_core's_middle": 2.4, "side": "away from the extra half-plane (stretched)", "clean_site's_Voronoi_volume_percent_over_the_crystal's": 7.0, "clean_site's_neighbours": {"P": 4}, "electron's_potential_energy_at_the_clean_site_over_the_far_atoms'_eV": -0.64, "nearest_atoms": "4 P at 2.24–2.38 Å", "ang_off_its_site": 0.3, "host_atoms_that_moved_over_0.3_bonds": 0, "Lowdin_charge_e": 0.17, "moment_added_to_the_cell_muB": 0.0, "atoms": ["As 0.00 0.00 0.00", "P 1.21 -0.54 -1.81", "P 0.12 2.30 -0.28", "P -2.17 -0.51 -0.75", "P 1.45 -0.58 1.80", "B -2.82 0.21 0.98", "B 0.20 0.13 3.05", "P -1.78 -0.46 2.57", "B 1.39 -2.47 -1.45", "B -0.83 2.84 1.30", "B -2.07 -2.45 -0.96", "B 1.37 -2.50 1.90", "B 0.08 0.14 -3.43", "B 3.03 0.20 -1.64", "B 2.03 2.82 -0.16"]}, "in_the_perfect_crystal": {"nearest_atoms": "3 B + 1 P at 2.03–2.24 Å", "ang_off_its_site": 2.18, "host_atoms_that_moved_over_0.3_bonds": 1, "Lowdin_charge_e": 0.62, "moment_added_to_the_cell_muB": 0.0, "charge_correction_eV": 0.39, "shape": "The guest has left its site and is bonded to B, as when it changes places with a neighbour.", "atoms": ["As 0.00 0.00 0.00", "B -0.99 0.49 -1.70", "B -0.99 0.49 1.70", "B 1.97 0.49 0.00", "P 0.00 -2.24 0.00", "P -0.94 2.45 -1.63", "P -0.94 2.45 1.62", "P 1.88 2.45 0.00", "P 0.00 -0.20 3.24", "P 0.00 -0.20 -3.24", "P 2.81 -0.20 1.62", "P 2.81 -0.20 -1.62", "P -2.81 -0.20 1.62", "P -2.81 -0.20 -1.62"]}}, "run_times": ["r²SCAN relaxation of the host alone in the dipole's cell, with a search for lower electronic states, in our DFT code (576 atoms): 23 s on one H100.", "a search of a defect's sites and shapes, with the learned potential PET-MAD, 2 runs (576 atoms): 249 to 271 s each on 16 vCPUs (AMD EPYC 9755, Intel Xeon Platinum 8375C).", "r²SCAN relaxation of the defect in the dipole's cell, with a search for lower electronic states, in our DFT code, 40 runs (576 atoms): 20 to 71 s each on one H100.", "relaxations with a learned potential, and not DFT, 10 runs (576 atoms): 3 to 9 s each on one shared H100.", "r²SCAN relaxation of the host after the guest has left, in the dipole's cell, with a search for lower electronic states, in our DFT code, 3 runs (576 atoms): 21 to 22 s each on one H100.", "HSE06 single point of the defect in the dipole's cell, with a search for lower electronic states, in our DFT code, 6 runs (576 atoms): 36 to 38 s each on one H100.", "HSE06 single point of the host alone in the dipole's cell, with a search for lower electronic states, in our DFT code (576 atoms): 33 s on one H100.", "r²SCAN relaxation of carriers that the clean core traps, in the dipole's cell, with a search for lower electronic states, in our DFT code, 2 runs (576 atoms): 20 to 26 s each on one H100.", "HSE06 single point of carriers that the clean core traps, in the dipole's cell, with a search for lower electronic states, in our DFT code (576 atoms): 36 s on one H100.", "dielectric-dependent r²SCAN hybrid single point of the defect in the dipole's cell, with a search for lower electronic states, in our DFT code (576 atoms): 45 s on one H100.", "dielectric-dependent r²SCAN hybrid single point of the host alone in the dipole's cell, with a search for lower electronic states, in our DFT code (576 atoms): 44 s on one H100.", "r²SCAN relaxation of the host alone in the perfect supercell, with a search for lower electronic states, in our DFT code (576 atoms): 20 s on one H100.", "r²SCAN relaxation of the defect in the perfect supercell, with a search for lower electronic states, in our DFT code, 10 runs (576 atoms): 19 to 48 s each on one H100.", "HSE06 single point of the defect in the perfect supercell, with a search for lower electronic states, in our DFT code, 3 runs (576 atoms): 36 to 37 s each on one H100.", "HSE06 single point of the host alone in the perfect supercell, with a search for lower electronic states, in our DFT code (576 atoms): 32 s on one H100.", "dielectric-dependent r²SCAN hybrid single point of the defect in the perfect supercell, with a search for lower electronic states, in our DFT code (576 atoms): 41 s on one H100.", "dielectric-dependent r²SCAN hybrid single point of the host alone in the perfect supercell, with a search for lower electronic states, in our DFT code (576 atoms): 41 s on one H100."]}